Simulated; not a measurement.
{"formula": "BaCdO2", "space_group": "Pnma", "property": "large polarons", "method": {"name": "r²SCAN, by Fröhlich's model and Feynman's solution of it, from the band masses, the Born charges and the vibrations at Γ", "program": "dft", "known_error": "In our tests on six simple semiconductors and halides, the electrons' coupling lay within 20% of the value that follows from measurements in five (listed by Devreese, arXiv:cond-mat/0004497) and was half of it in CuCl (whose measured phonon we took from memory), and holes, edges of d or f bands and compounds of Pb, Bi or Po weren't tested."}, "notes": ["Masses are in electron masses, at the polar phonons' energy from each band edge, and α is the Fröhlich coupling. The model leaves out short-range forces, which can trap a carrier whatever its α.", "Here k is in the reciprocal vectors of the cell that is given.", "The remaining notes are on the crystal's structure and ground state.", "The gap of an oxide of Zn, Cd, In or tetravalent Sn in r²SCAN is often half the real one."], "caution": "Some of these results are doubtful; see the notes after them.", "values": {"electron_frohlich_coupling": 1.48, "electron_polaron_binding_meV": 78, "electron_polaron_mass_m_e": 0.44, "hole_frohlich_coupling": 3.92, "hole_polaron_binding_meV": 215, "hole_polaron_mass_m_e": null, "mean_longitudinal_polar_phonon_meV": 52}, "structure": {"cell": {"a": 6.162, "b": 3.67, "c": 11.968}, "sites": [["Ba", "4c", 0.1024, 0.25, 0.1425], ["Cd", "4c", 0.4072, 0.25, 0.8931], ["O", "4c", 0.1451, 0.25, 0.749], ["O", "4c", 0.2192, 0.25, 0.4819]], "relaxed_in": "r²SCAN", "starting_structure": "a measured one from the Crystallography Open Database"}, "ground_state": {"method": "r²SCAN", "program": "dft", "energy_above_hull_meV_per_atom": 0, "magnetic_order": "none"}, "notes_on_the_results": {"notes": ["ε∞ is 4.65 and ε₀ is 17.4, and 1/ε∞ − 1/ε₀, as a mean over directions, is 0.158. The longitudinal polar modes that screen most lie at about 55 meV.", "Electrons, at Γ: the conductivity mass is 0.34, and α uses ⟨√m⟩² = 0.33. Summed over the polar modes, α is 1.48, and with a mean phonon of 52 meV the length √(ħ/2mω) is 15.0 Å. The polaron is bound by 77.9 meV, and its mass is 0.44.", "Holes, at a point near k = (0, 0.41, 0): the conductivity mass is 1.7, and α uses ⟨√m⟩² = 2.3. Summed over the polar modes, α is 3.92, and with a mean phonon of 52 meV the length √(ħ/2mω) is 5.6 Å. The polaron is bound by 215 meV, and its mass is 6.8. With the band's anisotropy, the coupling adds to the polaron's mass, to first order, as α = 5.82 would in a round band. By direction and band, the masses run from about 0.73 to 15 or more, so one mass stands for them only roughly. The polaron's mass counts as no value, since at so strong a coupling it rises steeply with any error in α, and the carrier may trap itself.", "Each band within 0.12 eV of an edge is calculated out to 0.4 Å⁻¹ from it, and interpolated smoothly between the calculated directions. The conductivity mass is from the carriers' mean squared speed in those bands, by Boltzmann's weights. Their kT is set to two fifths of the phonons' energy, so that a parabolic band's current would be carried at that energy.", "For the coupling and the range of masses, a band is taken as a parabola in each direction, which understates α and the polaron's mass where it flattens further out. Where it doesn't reach the phonons' energy, the parabola is fitted where it comes nearest to that, and is rough. In the coupling, a split-off band counts by its Boltzmann factor at 300 K, or is left out if it's over 0.04 eV away and flat in some direction. A polaron's mass is the conductivity mass times the factor that Feynman's whole solution gives for the ellipsoid that best fits its band.", "With so narrow a calculated gap, ε∞ and a light band's mass can be far off, and the polarons' values with them."]}, "run_times": {"this_property": ["r²SCAN DFPT Γ-point phonons, permittivity and Born charges with their ground state (16 atoms, 60 k-points, further k-points of its own for the field's response): 77 s on 16 vCPUs (AMD EPYC).", "r²SCAN single point with band energies, 2 runs (16 atoms, 36 k-points): 9 s (bands at 56 k-points) and 12 s (bands at 99 k-points) on 16 vCPUs (Intel Xeon).", "r²SCAN single point with band energies (16 atoms, 36 k-points, bands at 1 k-point): 10 s on 4 vCPUs (AMD EPYC).", "Together these used 27 vCPU-minutes."]}}